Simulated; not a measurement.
{"formula": "Ba3V2O8", "space_group": "R-3m", "property": "relaxed structure and ground state", "method": {"name": "r²SCAN+rVV10", "program": "dft", "in_general": "The crystal is relaxed with density functional theory in a plane-wave PAW code, using r²SCAN+rVV10, with spin. That is r²SCAN, a meta-GGA functional, with the nonlocal rVV10 term for dispersion forces. DFT starts from a learned potential's guess (PET-MAD or PET-OMat) where that lies near the starting structure, and from the starting structure too where the guess goes far. A few collinear magnetic orders are tried wherever a moment survives, and the relaxation keeps the starting symmetry unless such an order lowers it. All this is at 0 K, for perfectly ordered crystals, without zero-point energy, spin–orbit coupling or a Hubbard U."}, "structure": {"cell": {"a": 5.75, "c": 21.286}, "sites": [["Ba", "3a", 0, 0, 0], ["Ba", "6c", 0, 0, 0.205], ["V", "6c", 0, 0, 0.4072], ["O", "6c", 0, 0, 0.3274], ["O", "18h", 0.1618, 0.8382, 0.5655]], "relaxed_in": "r²SCAN+rVV10", "starting_structure": "a measured one from the Crystallography Open Database", "before_relaxation": {"space_group": "R-3m", "cell": {"a": 5.773, "c": 21.339}, "sites": [["Ba", "3a", 0, 0, 0], ["Ba", "6c", 0, 0, 0.2051], ["V", "6c", 0, 0, 0.4073], ["O", "6c", 0, 0, 0.3282], ["O", "18h", 0.1616, 0.8384, 0.5655]]}}, "values": {"volume_Å3_per_atom": 15.63, "density_g_per_cm3": 5.25, "formation_energy_eV_per_atom": -3.199, "cohesive_energy_eV_per_atom": 6.22, "band_gap_eV": 4.2, "least_direct_gap_eV": 4.36, "magnetic_order": "none"}, "measured": ["Measured at an unlisted temperature: a = 5.773 Å and c = 21.339 Å (Solid State Sciences 10, 370, 2008; COD 9017819). The relaxed volume is 1.0% smaller. In the measured cell, the relaxed fractional coordinates put every atom within 0.02 Å of its measured place."], "notes_on_the_results": {"notes": ["Relaxed Ba₃V₂O₈: space group R-3m, 13 atoms in the primitive cell, 15.63 Å³ per atom, 5.25 g/cm³", "Neighbours: Ba1 has 12 O (6 at 2.75 and 6 at 3.32 Å). Ba2 has 10 O (1 at 2.61, 3 at 2.79 and 6 at 2.93 Å). V has 4 O (1 at 1.70 and 3 at 1.71 Å) [VO₄ tetrahedron]. O1 has 1 V at 1.70 Å and 4 Ba (1 at 2.61 and 3 at 3.32 Å). O2 has 1 V at 1.71 Å and 4 Ba (1 at 2.75, 1 at 2.79 and 2 at 2.93 Å). The shortest Ba–V distance is 3.52 Å, Ba–Ba 3.70 Å and V–V 3.95 Å.", "Formation energy: −3.199 eV per atom, from bcc Ba (space group Im-3m), bcc V (space group Im-3m) and O₂ molecules.", "Magnetism: no moments survive from a start with parallel spins.", "Band gap (r²SCAN+rVV10): 4.20 eV, indirect, from the zone-boundary point k = (0, 0, 1.5) to the zone-boundary point k = (0.5, 0, 0.5). The least direct gap is 4.36 eV, at the zone-boundary point k = (0.5, 0, 0.5). Here k is in the reciprocal axes of the conventional cell."]}, "run_times": {"this_calculation": ["r²SCAN+rVV10 single point, 2 runs (13 atoms): 11 s (50 k-points, spin-polarised) and 16 s (196 k-points) on 4 vCPUs.", "r²SCAN+rVV10 relaxation (13 atoms, 50 k-points, 6 steps): 32 s on 4 vCPUs (AMD EPYC 7R43).", "r²SCAN+rVV10 single point with band energies, 3 runs (13 atoms, 4×4×4 k-mesh): from 10 s (bands at 49 k-points) to 11 s (bands at 29 k-points) on 4 vCPUs (Intel Xeon 6975P-C), summing to 31 s.", "Together these used 6.0 vCPU-minutes."]}}